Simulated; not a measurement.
{"material": "amorphous Ti₅₁Bi₃₉Si₁₀ oxide", "family": "optical oxide films and glasses", "design": {"base": "Ti", "second": "Bi", "second_percent": 39, "third": "Si", "third_percent": 10, "fourth": null, "fourth_percent": 0}, "nominal_atomic_percent": {"Bi": 13.9, "O": 64.35, "Si": 3.57, "Ti": 18.18}, "method": "One cell of this glass, which learned potentials quenched from the melt and DFT then relaxed. One cell's values scatter about the glass's. Springs kept the hot anions from pairing. So fast a quench leaves more disorder than a real glass has, and the composition may really crystallise or unmix. VASP then calculated the cells in r²SCAN+rVV10 at one k-point, without spin. A cell counts as relaxed if no force is over 0.15 eV/Å. A learned potential proposes how the ions follow a strain or a field, and directions in which it slides are pinned. That can leave one cell's modulus a fifth too high. The moduli are Voigt's averages, an upper bound. Neighbours are counted within 1.32 times the cation's usual distance to its three nearest anions, and their means are over the cations. The mean bond length averages each kind of bond's median. The formation energy is from the elements' crystals and molecules, whose runs had their own cutoff and k-meshes, with no correction. The electrons' responses are plain r²SCAN's. ε∞ and the Born charges are from our DFT code, by perturbation theory on a 3×3×3 mesh, and the ions' part of κ from its r²SCAN+rVV10 forces at one k-point. For the charges and the ions' part, our DFT code first relaxed each cell's atoms and volume again, in r²SCAN+rVV10. ε∞, the other values and any relaxed structure shown are of the cells as VASP had relaxed them. The spectrum is VASP's, of independent electrons on a 2×2×2 mesh, with the empty bands raised by HSE06's shift. Tauc's line is fitted where α is 30,000 to 200,000 per cm, and no gap is given where it ends well below the cells' lowest transitions. The index is at 633 nm, from our DFT code's ε∞, with that spectrum's dispersion.", "check_against_measurements": {"summary": "Against measurements on dense films and bulk glasses of oxides and oxynitrides, this method's mean error, and its root-mean-square error in a change, were: density 1% low and 5% (45 cases); Young's modulus 18% low and 21% (29 cases); index 1% high and 3% (34 cases); dielectric constant κ 3% low and 37% (76 cases); Tauc gap 13% low and 23% (31 cases, and 1 with no value). Over amorphous materials of all sorts, they were 1% high and 2% for 50 bond lengths, and 1% high and 13% for 53 coordination numbers. No formation energy or thermal conductivity was compared. Those cases had ε∞, the Born charges and the forces from VASP, so the index and κ with our DFT code's haven't been compared with measurements.", "properties": {"density": {"bar": "met", "least_change_taken_as_resolved": "12%"}, "Young's modulus": {"bar": "missed, with an error in a change of 21% (23% among films), against a bar of 11% and 64% for predicting no change", "least_change_taken_as_resolved": "26%"}, "refractive index": {"bar": "missed, with an error in a change of 4.1% among films, against a bar of 3.5% and 19% for predicting no change", "least_change_taken_as_resolved": "7%"}, "dielectric constant κ": {"bar": "missed, with an error in a change of 37% (45% among films), against a bar of 15% and 90% for predicting no change", "least_change_taken_as_resolved": "57%"}, "Tauc gap": {"bar": "missed, with an error in a change of 23%, against a bar of 9% and 39% for predicting no change", "least_change_taken_as_resolved": "26%"}, "mean bond length": {"bar": "missed, with an error in a change of 2.7% among films, against a bar of 2% and 22% for predicting no change", "least_change_taken_as_resolved": "4%"}, "mean coordination number": {"bar": "missed, with an error in a change of 13% (15% among films), against a bar of 10% and 69% for predicting no change", "least_change_taken_as_resolved": "17%"}}}, "atoms_in_the_cell": {"Bi": 14, "O": 63, "Si": 3, "Ti": 18}, "density_g_per_cm3": 5.991, "youngs_modulus_gpa": 78.549, "mean_coordination": 5.314, "mean_bond_length_angstrom": 2.069, "formation_energy_ev_per_atom": -2.584, "static_dielectric_constant": 26.385, "refractive_index": 2.298, "tauc_gap_ev": 3.909, "bulk_modulus_gpa": 61.638, "shear_modulus_gpa": 30.502, "electronic_dielectric_constant": 4.98, "hse06_gap_between_levels_at_gamma_ev": 3.961, "failures": [], "structure_from_the_learned_potential": {"cubic_cell_side_angstrom": 11.038, "positions_angstrom": {"Bi": [[6.777, 9.333, 5.61], [6.751, 5.564, 3.251], [4.51, 0.889, 10.436], [5.443, 1.892, 6.779], [5.961, 6.064, 7.271], [9.463, 3.331, 2.815], [7.303, 8.524, 9.873], [7.985, 3.966, 10.737], [4.211, 9.112, 8.362], [0.053, 6.44, 3.787], [5.404, 9.096, 1.965], [1.905, 4.072, 9.131], [5.69, 1.971, 3.08], [0.05, 10.259, 4.482]], "O": [[9.955, 8.225, 0.641], [7.462, 9.472, 3.514], [3.644, 3.144, 10.012], [3.756, 10.275, 1.177], [7.722, 4.194, 1.806], [10.853, 0.36, 0.026], [1.276, 9.371, 10.686], [8.25, 6.168, 6.668], [3.23, 3.891, 7.338], [3.378, 5.876, 0.141], [3.524, 8.462, 6.203], [8.725, 8.838, 6.107], [7.315, 5.885, 8.994], [8.007, 1.632, 2.757], [4.027, 6.861, 2.695], [9.938, 0.143, 6.428], [10.114, 5.491, 2.066], [5.913, 7.291, 4.87], [8.798, 1.723, 8.272], [5.724, 5.182, 11.018], [6.201, 8.231, 7.708], [6.026, 0.219, 1.965], [9.353, 5.62, 10.438], [3.65, 4.142, 2.131], [4.304, 9.247, 3.925], [5.296, 7.858, 10.829], [2.947, 0.044, 9.115], [2.051, 7.498, 4.445], [4.424, 6.335, 8.858], [3.88, 5.621, 5.354], [9.657, 4.482, 7.779], [1.322, 3.989, 0.351], [1.147, 7.002, 1.788], [9.501, 10.481, 2.036], [0.331, 8.744, 6.089], [4.538, 10.746, 6.974], [5.497, 2.592, 0.859], [5.029, 0.687, 4.741], [6.868, 3.757, 6.563], [0.307, 10.095, 8.498], [2.199, 1.129, 0.368], [3.475, 1.639, 2.828], [7.503, 9.471, 0.883], [1.127, 10.193, 2.364], [7.677, 7.076, 2.23], [1.492, 5.7, 6.347], [2.396, 3.38, 4.974], [6.009, 1.727, 8.866], [7.324, 0.758, 6.463], [8.503, 10.087, 8.63], [10.153, 8.37, 3.414], [2.0, 7.886, 8.174], [7.886, 1.041, 10.865], [9.249, 2.586, 5.715], [9.811, 2.925, 0.655], [1.584, 4.908, 3.095], [2.104, 10.885, 4.904], [8.47, 4.858, 4.357], [0.878, 2.111, 9.468], [0.929, 2.164, 2.408], [6.05, 10.285, 9.586], [0.739, 6.593, 10.197], [10.037, 7.757, 8.435]], "Si": [[4.755, 6.395, 10.419], [8.871, 1.345, 6.677], [2.728, 4.638, 5.995]], "Ti": [[2.538, 0.316, 1.929], [2.631, 5.957, 1.889], [1.762, 7.604, 6.292], [10.57, 6.454, 0.566], [9.061, 6.051, 8.353], [10.994, 9.868, 0.975], [3.779, 10.432, 5.251], [0.702, 8.188, 9.34], [4.407, 3.913, 0.446], [2.282, 3.179, 3.166], [9.779, 9.462, 7.405], [8.605, 8.643, 2.391], [0.541, 2.414, 0.418], [7.549, 0.662, 9.134], [7.904, 0.295, 1.496], [1.196, 0.186, 9.632], [8.517, 4.293, 6.19], [4.043, 7.353, 4.507]]}}, "structure_relaxed_by_dft": {"cubic_cell_side_angstrom": 11.059, "positions_angstrom": {"Bi": [[6.784, 9.331, 5.624], [6.77, 5.59, 3.278], [4.506, 0.912, 10.434], [5.459, 1.891, 6.774], [5.975, 6.075, 7.264], [9.488, 3.345, 2.839], [7.32, 8.526, 9.872], [8.005, 3.964, 10.777], [4.225, 9.139, 8.388], [0.07, 6.453, 3.8], [5.423, 9.123, 1.95], [1.911, 4.088, 9.155], [5.704, 1.983, 3.069], [0.029, 10.27, 4.468]], "O": [[9.972, 8.241, 0.628], [7.476, 9.482, 3.511], [3.655, 3.159, 10.054], [3.737, 10.295, 1.204], [7.719, 4.185, 1.833], [10.852, 0.352, 0.017], [1.278, 9.396, 10.709], [8.286, 6.179, 6.683], [3.242, 3.88, 7.357], [3.396, 5.897, 0.142], [3.521, 8.459, 6.233], [8.753, 8.834, 6.123], [7.339, 5.916, 9.011], [8.027, 1.625, 2.771], [4.025, 6.858, 2.711], [9.946, 0.134, 6.441], [10.136, 5.49, 2.071], [5.925, 7.296, 4.917], [8.783, 1.708, 8.268], [5.748, 5.202, 11.037], [6.22, 8.252, 7.729], [6.046, 0.214, 1.961], [9.376, 5.631, 10.463], [3.653, 4.163, 2.132], [4.338, 9.234, 3.957], [5.313, 7.876, 10.822], [2.937, 0.027, 9.129], [2.064, 7.511, 4.465], [4.427, 6.336, 8.862], [3.905, 5.624, 5.376], [9.671, 4.472, 7.816], [1.321, 4.006, 0.372], [1.138, 7.018, 1.809], [9.516, 10.491, 2.039], [0.339, 8.769, 6.102], [4.546, 10.769, 6.977], [5.53, 2.617, 0.86], [5.01, 0.687, 4.722], [6.895, 3.769, 6.586], [0.29, 10.111, 8.53], [2.18, 1.11, 0.377], [3.48, 1.673, 2.801], [7.52, 9.496, 0.885], [1.105, 10.221, 2.368], [7.706, 7.085, 2.213], [1.513, 5.71, 6.373], [2.411, 3.401, 4.975], [6.027, 1.722, 8.871], [7.334, 0.779, 6.394], [8.512, 10.101, 8.643], [10.183, 8.395, 3.415], [1.994, 7.908, 8.205], [7.895, 1.067, 10.892], [9.286, 2.601, 5.731], [9.827, 2.933, 0.661], [1.593, 4.929, 3.099], [2.115, 10.89, 4.852], [8.492, 4.873, 4.368], [0.881, 2.122, 9.511], [0.917, 2.188, 2.42], [6.062, 10.304, 9.582], [0.745, 6.604, 10.229], [10.057, 7.778, 8.458]], "Si": [[4.77, 6.404, 10.423], [8.878, 1.346, 6.667], [2.746, 4.644, 6.016]], "Ti": [[2.53, 0.317, 1.952], [2.632, 5.97, 1.887], [1.767, 7.632, 6.33], [10.582, 6.462, 0.572], [9.082, 6.058, 8.369], [11.009, 9.881, 0.969], [3.79, 10.457, 5.244], [0.694, 8.203, 9.374], [4.429, 3.938, 0.459], [2.282, 3.193, 3.164], [9.802, 9.477, 7.416], [8.618, 8.657, 2.391], [0.544, 2.422, 0.421], [7.566, 0.65, 9.17], [7.933, 0.301, 1.501], [1.185, 0.184, 9.658], [8.546, 4.303, 6.214], [4.031, 7.364, 4.519]]}}, "run_times": ["r²SCAN response to a field in our DFT code, 8 runs (98 to 101 atoms): 32 to 36 s each on one H100.", "r²SCAN+rVV10 relaxation in our DFT code, 4 runs (98 to 101 atoms): 59 to 121 s each on 8 vCPUs (AMD EPYC, Intel Xeon).", "r²SCAN+rVV10 force constants in our DFT code, along moves proposed by the learned potential PET-MAD-S 1.6, 4 runs (98 to 101 atoms): 202 to 505 s each on 8 vCPUs (AMD EPYC, Intel Xeon)."]}